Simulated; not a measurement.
{"material": "Zn(0001) on TiAl-ended Ti₃AlC(001) (antiperovskite structure)", "family": "metal films on ceramics with which they would react", "design": {"metal": "Zn(0001)", "substrate": "Ti3AlC(001):TiAl"}, "interface": "Zn(0001) on TiAl-ended Ti₃AlC(001) (antiperovskite structure)", "metal_structure": "hcp", "model": "A clean film on a clean face, at 0 K. It is strained to a common cell with at least six of its atoms to a layer, and never to a smaller one or a multiple of that, even where the two lattices match, so it usually meets the face at many different sites. The work of adhesion is the work to part them, or twice the metal's surface energy if that is less. The contact angle follows from it by the Young–Dupré equation.", "method": "r²SCAN+rVV10 with PAW at 450 eV, in the DFT code. The learned potential PET-MAD searched for the face's reconstruction and the film's placing, and DFT relaxed the lowest that it found, with the ceramic's lower half held and the film's outer layers rigid. There is no dipole correction. Each material's crystal and surface energy, and an insulator's band edges, were calculated once beforehand, and aren't among this design's timed runs.", "check_against_measurements": {"summary": "This method failed its check. On 45 pairs that would react, changes in the work of adhesion were 1.3 J/m² from those of liquid drops, mostly read at second hand, where 0.45 was allowed and predicting none gives 0.94. Under half of the large changes had the right sign. The drops' works were divided by 0.78, for temperature. A real drop lies on the products of its reaction, while this film lies on the unreacted crystal. The angle was not scored, and the height and any barrier are unchecked.", "properties": {}}, "warnings": ["This face's ending names its highest atoms, or an ionic crystal's highest cation, which needn't make up its whole outer plane."], "caution": "Some of these results are doubtful; see the notes after them.", "work_of_adhesion_J_per_m2": 1.15, "work_to_part_J_per_m2": 2.1, "work_to_part_before_sides_relax_J_per_m2": 3.13, "work_to_part_by_PET_MAD_J_per_m2": 1.92, "given_back_as_sides_relax_J_per_m2": {"film": 0.86, "ceramic": 0.17}, "contact_angle_degrees": 0, "metal_surface_energy_J_per_m2": 0.58, "ceramic_surface_energy_mean_of_both_faces_J_per_m2": 2.25, "first_layer_above_highest_ceramic_atom_angstrom": 2.03, "first_layer_to_nearest_ceramic_atom": {"Zn–Ti": {"least_angstrom": 2.61, "mean_angstrom": 2.85, "film_atoms": 15, "film_atoms_near_the_least": 13, "near_means_within_angstrom": 0.35}, "Zn–Al": {"least_angstrom": 2.54, "mean_angstrom": 3.03, "film_atoms": 15, "film_atoms_near_the_least": 10, "near_means_within_angstrom": 0.35}, "Zn–C": {"least_angstrom": 3.93, "mean_angstrom": 4.59, "film_atoms": 15, "film_atoms_near_the_least": 3, "near_means_within_angstrom": 0.35}}, "in_the_top_angstrom_of_a_cell_of_the_bare_face": "1 Ti and 1 Al", "area_angstrom2": 86.5, "film_principal_strains": [0.0053, -0.0327], "angle_as_laid_between_film_shortest_in_plane_bond_and_face_shortest_repeat_degrees": 12.5, "k_mesh": [3, 3, 1], "crystals": ["Ti₃AlC is indexed in Pm-3m, with a = 4.160 Å, as DFT relaxed it. It started from the Materials Project's entry mp-3271, which PET-MAD relaxed first."], "structure_relaxed_by_PET_MAD": {"cell_angstrom": [[4.16, 8.321, 0.0], [-8.321, 4.16, 0.0], [0.0, 0.0, 27.094]], "elements": ["Ti", "Ti", "Ti", "Ti", "Ti", "Al", "Al", "Al", "Al", "Al", "Ti", "Ti", "Ti", "Ti", "Ti", "Ti", "Ti", "Ti", "Ti", "Ti", "C", "C", "C", "C", "C", "Ti", "Ti", "Ti", "Ti", "Ti", "Al", "Al", "Al", "Al", "Al", "Ti", "Ti", "Ti", "Ti", "Ti", "Ti", "Ti", "Ti", "Ti", "Ti", "C", "C", "C", "C", "C", "Zn", "Zn", "Zn", "Zn", "Zn", "Zn", "Zn", "Zn", "Zn", "Zn", "Zn", "Zn", "Zn", "Zn", "Zn", "Zn", "Zn", "Zn", "Zn", "Zn", "Zn", "Zn", "Zn", "Zn", "Zn", "Zn", "Zn", "Zn", "Zn", "Zn", "Zn", "Zn", "Zn", "Zn", "Zn", "Zn", "Zn", "Zn", "Zn", "Zn", "Zn", "Zn", "Zn", "Zn", "Zn", "Zn", "Zn", "Zn", "Zn", "Zn", "Zn", "Zn", "Zn", "Zn", "Zn", "Zn", "Zn", "Zn", "Zn", "Zn"], "positions_angstrom": [[-1.831, 1.848, 11.989], [-1.955, 6.406, 11.926], [-2.234, 10.458, 11.885], [-6.485, 6.109, 11.946], [2.086, 6.322, 11.871], [-4.225, 4.159, 11.785], [-4.199, 8.421, 11.76], [4.15, 8.222, 11.545], [0.086, 4.21, 11.75], [0.05, 8.301, 11.746], [-2.074, 4.165, 9.909], [-2.074, 8.321, 9.804], [-6.212, 4.152, 9.792], [2.064, 4.157, 9.785], [2.068, 8.323, 9.744], [-4.15, 2.084, 9.866], [-4.169, 6.248, 9.895], [-4.167, 10.356, 9.725], [-0.001, 2.081, 9.77], [-0.009, 6.252, 9.792], [-2.069, 2.082, 9.875], [-2.088, 6.246, 9.838], [-2.076, 10.393, 9.816], [-6.249, 6.237, 9.854], [2.071, 6.24, 9.798], [-2.08, 2.08, 7.746], [-2.08, 6.241, 7.746], [-2.08, 10.401, 7.746], [-6.241, 6.241, 7.746], [2.08, 6.241, 7.746], [-4.16, 4.16, 7.746], [-4.16, 8.321, 7.746], [0.0, 0.0, 7.746], [-0.0, 4.16, 7.746], [-0.0, 8.321, 7.746], [-2.08, 4.16, 5.813], [-2.08, 8.321, 5.813], [-6.241, 4.16, 5.813], [2.08, 4.16, 5.813], [2.08, 8.321, 5.813], [-4.16, 2.08, 5.815], [-4.16, 6.241, 5.815], [-4.16, 10.401, 5.815], [-0.0, 2.08, 5.815], [-0.0, 6.241, 5.815], [-2.08, 2.08, 5.5], [-2.08, 6.241, 5.5], [-2.08, 10.401, 5.5], [-6.24, 6.241, 5.5], [2.08, 6.241, 5.5], [2.035, 14.536, 14.789], [-0.037, 10.265, 13.361], [-2.173, 8.504, 13.752], [-0.056, 12.497, 14.628], [-2.131, 10.987, 14.633], [-4.379, 10.203, 13.857], [-0.048, 14.723, 13.336], [-2.028, 14.167, 14.772], [-4.073, 12.76, 14.001], [-6.628, 12.242, 13.972], [-1.978, 16.691, 13.694], [-4.12, 15.291, 14.009], [1.954, 10.456, 14.836], [-3.957, 18.52, 13.865], [2.166, 12.499, 13.316], [-0.239, 8.094, 15.95], [0.344, 10.541, 16.839], [-2.138, 9.728, 16.934], [1.04, 13.113, 16.86], [-1.553, 12.287, 16.817], [-4.103, 11.401, 16.33], [1.486, 15.639, 16.97], [-0.97, 14.829, 17.004], [-3.52, 13.906, 16.891], [-6.023, 13.002, 16.828], [-0.441, 17.184, 16.18], [-2.965, 16.407, 16.185], [-5.357, 15.603, 16.942], [-6.551, 10.536, 16.644], [3.518, 13.946, 16.87], [2.972, 15.317, 19.224], [-0.634, 9.492, 19.224], [-3.13, 8.66, 19.224], [-0.079, 11.988, 19.224], [-2.576, 11.156, 19.224], [-5.072, 10.324, 19.224], [0.475, 14.485, 19.224], [-2.021, 13.653, 19.224], [-4.517, 12.821, 19.224], [-7.013, 11.988, 19.224], [-1.466, 16.149, 19.224], [-3.962, 15.317, 19.224], [1.862, 10.324, 19.224], [-3.408, 17.813, 19.224], [2.417, 12.821, 19.224], [-0.172, 8.105, 21.594], [0.383, 10.602, 21.594], [-2.113, 9.77, 21.594], [0.938, 13.098, 21.594], [-1.559, 12.266, 21.594], [-4.055, 11.434, 21.594], [1.492, 15.594, 21.594], [-1.004, 14.762, 21.594], [-3.5, 13.93, 21.594], [-5.996, 13.098, 21.594], [-0.449, 17.258, 21.594], [-2.946, 16.426, 21.594], [-5.442, 15.594, 21.594], [-6.551, 10.602, 21.594], [3.434, 13.93, 21.594]]}, "structure_relaxed_by_DFT": {"cell_angstrom": [[4.16, 8.321, 0.0], [-8.321, 4.16, 0.0], [0.0, 0.0, 27.094]], "elements": ["Ti", "Ti", "Ti", "Ti", "Ti", "Al", "Al", "Al", "Al", "Al", "Ti", "Ti", "Ti", "Ti", "Ti", "Ti", "Ti", "Ti", "Ti", "Ti", "C", "C", "C", "C", "C", "Ti", "Ti", "Ti", "Ti", "Ti", "Al", "Al", "Al", "Al", "Al", "Ti", "Ti", "Ti", "Ti", "Ti", "Ti", "Ti", "Ti", "Ti", "Ti", "C", "C", "C", "C", "C", "Zn", "Zn", "Zn", "Zn", "Zn", "Zn", "Zn", "Zn", "Zn", "Zn", "Zn", "Zn", "Zn", "Zn", "Zn", "Zn", "Zn", "Zn", "Zn", "Zn", "Zn", "Zn", "Zn", "Zn", "Zn", "Zn", "Zn", "Zn", "Zn", "Zn", "Zn", "Zn", "Zn", "Zn", "Zn", "Zn", "Zn", "Zn", "Zn", "Zn", "Zn", "Zn", "Zn", "Zn", "Zn", "Zn", "Zn", "Zn", "Zn", "Zn", "Zn", "Zn", "Zn", "Zn", "Zn", "Zn", "Zn", "Zn", "Zn", "Zn"], "positions_angstrom": [[-1.828, 1.792, 12.008], [-1.942, 6.432, 11.954], [-2.268, 10.45, 11.895], [-6.538, 6.081, 11.965], [2.074, 6.346, 11.909], [-4.277, 4.157, 11.77], [-4.19, 8.42, 11.788], [4.142, 8.213, 11.522], [0.073, 4.204, 11.757], [0.028, 8.314, 11.747], [-2.081, 4.161, 9.941], [-2.086, 8.324, 9.818], [-6.248, 4.155, 9.785], [2.056, 4.154, 9.829], [2.073, 8.32, 9.745], [-4.153, 2.084, 9.87], [-4.172, 6.258, 9.925], [-4.174, 10.35, 9.739], [-0.012, 2.086, 9.771], [-0.014, 6.26, 9.82], [-2.089, 2.085, 9.891], [-2.096, 6.239, 9.845], [-2.077, 10.396, 9.823], [-6.245, 6.241, 9.869], [2.063, 6.235, 9.819], [-2.08, 2.08, 7.746], [-2.08, 6.241, 7.746], [-2.08, 10.401, 7.746], [-6.241, 6.241, 7.746], [2.08, 6.241, 7.746], [-4.16, 4.16, 7.746], [-4.16, 8.321, 7.746], [0.0, 0.0, 7.746], [0.0, 4.16, 7.746], [0.0, 8.321, 7.746], [-2.08, 4.16, 5.813], [-2.08, 8.321, 5.813], [-6.241, 4.16, 5.813], [2.08, 4.16, 5.813], [2.08, 8.321, 5.813], [-4.16, 2.08, 5.815], [-4.16, 6.241, 5.815], [-4.16, 10.401, 5.815], [-0.0, 2.08, 5.815], [-0.0, 6.241, 5.815], [-2.08, 2.08, 5.5], [-2.08, 6.241, 5.5], [-2.08, 10.401, 5.5], [-6.24, 6.241, 5.5], [2.08, 6.241, 5.5], [1.951, 14.476, 14.739], [-0.078, 10.31, 13.315], [-2.157, 8.519, 13.782], [-0.016, 12.484, 14.66], [-2.19, 11.162, 14.535], [-4.421, 10.202, 13.917], [-0.081, 14.667, 13.273], [-2.053, 14.043, 14.68], [-4.241, 12.818, 14.019], [-6.719, 12.22, 13.996], [-1.994, 16.66, 13.62], [-4.135, 15.38, 14.122], [1.917, 10.427, 14.75], [-3.987, 18.469, 13.914], [2.104, 12.467, 13.232], [-0.233, 8.065, 16.03], [0.376, 10.554, 16.803], [-2.087, 9.739, 16.772], [1.059, 13.129, 16.856], [-1.524, 12.282, 16.8], [-4.074, 11.423, 16.404], [1.504, 15.664, 16.881], [-0.947, 14.824, 16.869], [-3.502, 13.915, 16.81], [-6.001, 13.048, 16.768], [-0.461, 17.281, 16.45], [-2.885, 16.423, 16.218], [-5.331, 15.63, 16.802], [-6.584, 10.603, 16.644], [3.511, 13.944, 16.79], [3.004, 15.321, 19.124], [-0.602, 9.496, 19.124], [-3.098, 8.664, 19.124], [-0.047, 11.992, 19.124], [-2.543, 11.16, 19.124], [-5.04, 10.328, 19.124], [0.508, 14.489, 19.124], [-1.988, 13.657, 19.124], [-4.485, 12.825, 19.124], [-6.981, 11.992, 19.124], [-1.434, 16.153, 19.124], [-3.93, 15.321, 19.124], [1.894, 10.328, 19.124], [-3.375, 17.817, 19.124], [2.449, 12.825, 19.124], [-0.14, 8.109, 21.494], [0.415, 10.606, 21.494], [-2.081, 9.774, 21.494], [0.97, 13.102, 21.494], [-1.526, 12.27, 21.494], [-4.022, 11.438, 21.494], [1.525, 15.598, 21.494], [-0.972, 14.766, 21.494], [-3.468, 13.934, 21.494], [-5.964, 13.102, 21.494], [-0.417, 17.262, 21.494], [-2.913, 16.43, 21.494], [-5.409, 15.598, 21.494], [-6.519, 10.606, 21.494], [3.466, 13.934, 21.494]]}, "work_of_adhesion_is_capped": "The calculated work to part is larger than the metal's own work of cohesion, so the work of adhesion is the latter. The work to part is the interface's, and a margin of under about 0.1 J/m² doesn't settle which would break first.", "notes_on_the_results": {"warnings": ["The first layer's atoms have moved sideways against one another by 0.7 Å in rms, so that layer has turned or rearranged under the rest of the film, and the results are for that structure. In PET-MAD this placing takes 1.92 J/m² to part, against a median of 1.87 for all 16.", "The first layer has been pulled out of shape. For 2 of its 15 Zn, the nearest atom of the film's other layers is 3.70 to 3.81 Å away, against 2.78 Å as it was laid. Parting the film just behind that layer wasn't calculated.", "By PET-MAD's energies of known phases, these two would react, by 0.09 eV an atom. This is their contact before any new phase has grown."]}, "run_times": ["search of a film's placings with PET-MAD (110 atoms): 107 s on 16 vCPUs (AMD EPYC).", "r²SCAN+rVV10 relaxation of a slab, 6 runs (50 to 110 atoms): 28 to 3,070 s each on 16 vCPUs (AMD EPYC, Intel Xeon)."]}